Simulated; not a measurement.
{"material": "Nb₃In on SiGe(110)", "family": "metallic compounds on silicon and germanium", "design": {"semiconductor": "SiGe", "face": "(110)", "contact": "Nb3In"}, "name": "Nb₃In on SiGe(110)", "semiconductor": "SiGe", "semiconductor_face": "(110)", "contact": "Nb3In", "contact_structure": "relaxed from COD 1538629", "contact_space_group": "Pm-3n", "spin": "none, so any magnetic order is left out", "terminating_element": null, "segregated_element": null, "method": "Periodic cells of alternating semiconductor and contact, each with two interfaces and its own orientation of the contact, which takes the strain. The learned potential PET-MAD chose each cell's endings and arrangement. Our DFT code then relaxed all but the semiconductor's middle in r²SCAN (PAW, 480 eV). A barrier joins r²SCAN's Fermi level to the bulk's HSE06 band edges through the electrostatic potential in that middle, with spin–orbit coupling in the valence edge. It and the interface energy are means of the cell's two interfaces. The interface energy is against the bulk semiconductor and the strained contact, whose strain energy is the learned potential's, at the chemical potentials given, which are in the middle of any range that is left free, and against the pure element for any added atoms. That with no reservoir has each cell at the potentials that favour it least, of those that the two crystals allow. A relaxation has settled once its forces are under 0.12 eV/Å and the next step promises under 0.03 eV, or once they are under 0.35 eV/Å and two steps have gained under 0.03 eV.", "check_against_measurements": {"summary": "This method failed its comparison with measurements on such contacts. Against published barriers of 12 compound contacts on Si and Ge, half of them sputtered nitrides and most with one reading, it was 0.30 eV off (root mean square). The difference between two contacts was 0.36 eV off, which is worse than the 0.26 eV of predicting none, and had the right sign in only 7 of 18 pairs that differ by 0.2 eV or more. Three of the nitrides, including the worst miss, had an amorphous layer at the interface, which the calculation lacks, but it fails without them too. SiGe and interface energies are unchecked. So these values are this method's, and aren't known to be a real contact's.", "properties": {}}, "notes": ["every interface is clean and at 0 K; the search lets the outer 3 to 4 Å of each crystal mix, which for a reactive metal can take up most or all of the contact, as that may be only 11 Å thick", "the search is short and can miss the lowest arrangement, and the barriers have no image lowering or band bending", "the k-mesh is shifted to leave out the zone's centre, so states at a band's very edge aren't sampled; a negative barrier means that the Fermi level lies in the band, and its size is rough", "VASP supplied the band edges' small steps from the k-mesh to the true extrema, and the spin–orbit shift", "SiGe is an ordered crystal, which stands for the alloy with equal parts"], "caution": "Some of these results are doubtful; see the notes after them.", "electron_barrier_eV": 0.61, "hole_barrier_eV": 0.43, "hse06_band_gap_eV": 1.03, "interface_energy_J_per_m2": 0.36, "interface_energy_with_no_reservoir_J_per_m2": 0.4, "values_are": "means over the cells", "cells_without_a_result": 0, "barrier_standard_error_eV": 0.1, "barrier_standard_error_is": "from the difference between a cell's two interfaces", "chemical_potentials_against_the_elements_eV": {"Si": 0.01, "Ge": 0.01, "Nb": -0.03, "In": -0.12}, "cells": [{"contact_face": "(110)", "contact_strains_percent": [4.5, 4.5], "area_angstrom2": 43.5, "formula": "Ge23In6Nb26Si25", "electron_barrier_eV": 0.55, "hole_barrier_eV": 0.48, "interface_energy_J_per_m2": 0.17, "rough_electron_barriers_at_the_semiconductors_upper_and_lower_faces_from_the_field_in_its_middle_eV": [0.36, 0.74], "depth_of_the_deepest_atom_whose_bonding_differs_from_the_bulks_angstrom": 4.0, "k_mesh": [6, 4, 1], "largest_force_eV_per_angstrom": 0.303, "relaxation_settled": true, "thickest_mixed_layer_angstrom": 3.3, "contact_atoms": 32, "contact_atoms_over_3.6_angstrom_from_the_semiconductors": 17, "structure_from_the_learned_potential": {"lattice_angstrom": [[0.0, 5.545, 0.0], [-7.841, 0.0, 0.0], [0.798, 2.548, 36.748]], "species": ["In", "In", "Nb", "Nb", "Nb", "Nb", "Si", "Ge", "Nb", "Si", "Ge", "Nb", "Ge", "Si", "Si", "Ge", "Si", "Ge", "Si", "Si", "Ge", "Ge", "Si", "Si", "Ge", "Ge", "Si", "Si", "Ge", "Ge", "Si", "Si", "Ge", "Ge", "Si", "Si", "Ge", "Ge", "Si", "Si", "Ge", "Ge", "Si", "Si", "Ge", "Ge", "Ge", "Ge", "Si", "Si", "Nb", "Nb", "Ge", "Si", "Si", "Si", "Ge", "Si", "Nb", "Nb", "Nb", "Nb", "Nb", "Nb", "In", "In", "Nb", "Nb", "Nb", "Nb", "Nb", "Nb", "In", "In", "Nb", "Nb", "Nb", "Nb", "Nb", "Nb"], "cartesian_positions_angstrom": [[-2.319, 2.97, -14.422], [-6.207, 0.279, -14.265], [-1.233, 0.219, -13.659], [-7.328, 3.016, -13.275], [-4.116, 4.516, -12.635], [-4.226, 1.67, -12.376], [-1.558, 1.772, -11.709], [-1.595, 4.234, -11.564], [-7.135, 0.24, -11.476], [-5.804, 3.473, -11.161], [-3.652, -0.041, -10.115], [-7.898, 2.839, -9.898], [-1.151, 0.389, -9.331], [-5.574, 1.519, -9.867], [-8.0, -1.26, -7.744], [-3.877, 4.184, -7.965], [-1.91, 2.724, -7.939], [-5.909, 2.828, -7.838], [-3.893, -0.022, -5.938], [-0.012, 0.033, -5.842], [-5.863, 1.364, -5.861], [-1.969, 1.419, -5.9], [-1.96, 2.772, -3.921], [-5.881, 2.772, -3.921], [-3.921, 4.158, -3.921], [0.0, 4.158, -3.921], [0.0, 0.0, -1.96], [-3.921, 0.0, -1.96], [-1.96, 1.386, -1.96], [-5.881, 1.386, -1.96], [-5.881, 2.772, 0.0], [-1.96, 2.772, 0.0], [0.0, 4.158, 0.0], [-3.921, 4.158, 0.0], [-3.921, 0.0, 1.96], [0.0, 0.0, 1.96], [-5.881, 1.386, 1.96], [-1.96, 1.386, 1.96], [-1.96, 2.772, 3.921], [-5.881, 2.772, 3.921], [-3.921, 4.158, 3.921], [0.0, 4.158, 3.921], [0.015, 0.005, 5.87], [-3.948, -0.028, 5.95], [-1.979, 1.348, 5.86], [-5.871, 1.415, 5.895], [-7.696, 4.29, 7.892], [-3.94, 4.122, 7.957], [-1.913, 2.796, 7.79], [-5.845, 2.636, 7.99], [-0.065, 1.425, 8.846], [-1.492, 4.211, 10.092], [-2.734, 1.443, 10.086], [-4.083, 4.689, 10.299], [-7.0, 2.662, 10.984], [-7.902, 0.403, 11.19], [-5.338, 5.736, 12.035], [-1.606, 2.603, 12.139], [-4.395, 2.852, 12.15], [-2.402, 5.44, 12.47], [-7.453, 4.169, 13.168], [-7.433, 1.43, 13.469], [-2.575, 2.827, 14.444], [-4.367, 5.57, 14.458], [-5.439, 2.842, 15.097], [-1.471, 5.549, 15.236], [-6.442, 5.583, 16.063], [-0.439, 2.791, 16.054], [-3.488, 4.194, 17.004], [-3.488, 1.426, 17.011], [-6.444, 2.808, 17.957], [-0.454, 5.58, 18.002], [-5.425, 5.581, 18.822], [-1.496, 2.808, 18.804], [-2.565, 5.587, 19.591], [-4.432, 2.805, 19.658], [-7.348, 4.191, 20.611], [-7.368, 1.413, 20.625], [-2.596, 2.781, 21.525], [-4.438, 5.58, 21.604]]}, "structure_relaxed_in_r2scan": {"lattice_angstrom": [[0.0, 5.545, 0.0], [-7.841, 0.0, 0.0], [0.707, 2.538, 36.771]], "species": ["In", "In", "Nb", "Nb", "Nb", "Nb", "Si", "Ge", "Nb", "Si", "Ge", "Nb", "Ge", "Si", "Si", "Ge", "Si", "Ge", "Si", "Si", "Ge", "Ge", "Si", "Si", "Ge", "Ge", "Si", "Si", "Ge", "Ge", "Si", "Si", "Ge", "Ge", "Si", "Si", "Ge", "Ge", "Si", "Si", "Ge", "Ge", "Si", "Si", "Ge", "Ge", "Ge", "Ge", "Si", "Si", "Nb", "Nb", "Ge", "Si", "Si", "Si", "Ge", "Si", "Nb", "Nb", "Nb", "Nb", "Nb", "Nb", "In", "In", "Nb", "Nb", "Nb", "Nb", "Nb", "Nb", "In", "In", "Nb", "Nb", "Nb", "Nb", "Nb", "Nb"], "cartesian_positions_angstrom": [[-2.288, 2.958, -14.446], [-6.174, 0.26, -14.25], [-1.219, 0.206, -13.654], [-7.317, 3.005, -13.328], [-4.09, 4.478, -12.622], [-4.143, 1.624, -12.452], [-1.572, 1.782, -11.718], [-1.542, 4.25, -11.523], [-7.134, 0.268, -11.436], [-5.785, 3.405, -11.21], [-3.671, -0.105, -10.094], [-7.825, 2.772, -9.915], [-1.284, 0.569, -9.219], [-5.513, 1.504, -9.836], [-8.064, -1.174, -7.866], [-3.92, 4.167, -7.942], [-1.928, 2.736, -7.914], [-5.945, 2.801, -7.836], [-3.897, -0.008, -5.93], [-0.009, 0.008, -5.862], [-5.881, 1.366, -5.855], [-1.959, 1.419, -5.894], [-1.96, 2.772, -3.921], [-5.881, 2.772, -3.921], [-3.921, 4.158, -3.921], [0.0, 4.158, -3.921], [0.0, 0.0, -1.96], [-3.921, 0.0, -1.96], [-1.96, 1.386, -1.96], [-5.881, 1.386, -1.96], [-5.881, 2.772, 0.0], [-1.96, 2.772, 0.0], [0.0, 4.158, 0.0], [-3.921, 4.158, 0.0], [-3.921, 0.0, 1.96], [0.0, 0.0, 1.96], [-5.881, 1.386, 1.96], [-1.96, 1.386, 1.96], [-1.96, 2.772, 3.921], [-5.881, 2.772, 3.921], [-3.921, 4.158, 3.921], [0.0, 4.158, 3.921], [0.01, -0.022, 5.89], [-3.941, -0.026, 5.956], [-1.979, 1.358, 5.847], [-5.879, 1.424, 5.911], [-7.631, 4.318, 7.96], [-3.825, 4.147, 7.992], [-1.822, 2.729, 7.796], [-5.757, 2.691, 7.966], [0.046, 1.467, 8.838], [-1.533, 4.174, 10.058], [-2.562, 1.414, 10.101], [-4.157, 4.461, 10.399], [-6.988, 2.697, 11.008], [-8.06, 0.49, 11.203], [-5.378, 5.616, 12.057], [-1.614, 2.697, 12.165], [-4.441, 2.712, 12.286], [-2.488, 5.433, 12.456], [-7.454, 4.198, 13.287], [-7.407, 1.455, 13.446], [-2.613, 2.878, 14.43], [-4.418, 5.621, 14.468], [-5.45, 2.845, 15.185], [-1.501, 5.623, 15.243], [-6.476, 5.554, 16.081], [-0.48, 2.874, 16.114], [-3.447, 4.254, 17.069], [-3.469, 1.437, 17.073], [-6.501, 2.83, 17.991], [-0.479, 5.646, 18.046], [-5.46, 5.616, 18.826], [-1.527, 2.845, 18.861], [-2.635, 5.604, 19.582], [-4.48, 2.864, 19.689], [-7.358, 4.213, 20.63], [-7.412, 1.404, 20.655], [-2.644, 2.739, 21.564], [-4.553, 5.556, 21.626]]}}, {"contact_face": "(100)", "contact_strains_percent": [4.5, -1.5], "area_angstrom2": 87.0, "formula": "Ge51In14Nb49Si52", "electron_barrier_eV": 0.68, "hole_barrier_eV": 0.36, "interface_energy_J_per_m2": 0.3, "rough_electron_barriers_at_the_semiconductors_upper_and_lower_faces_from_the_field_in_its_middle_eV": [0.62, 0.74], "k_mesh": [6, 2, 1], "largest_force_eV_per_angstrom": 0.067, "relaxation_settled": true, "thickest_mixed_layer_angstrom": 1.9, "contact_atoms": 63, "contact_atoms_over_3.6_angstrom_from_the_semiconductors": 36, "structure_from_the_learned_potential": {"lattice_angstrom": [[0.0, 5.545, 0.0], [-15.682, 0.0, 0.0], [-1.169, 0.009, 38.617]], "species": ["Nb", "Nb", "Nb", "Nb", "Nb", "In", "In", "In", "Nb", "Nb", "Nb", "Nb", "Nb", "Nb", "Nb", "Si", "Si", "Ge", "Si", "Si", "Ge", "Ge", "Nb", "Ge", "Ge", "Ge", "Si", "Si", "Si", "Si", "Ge", "Si", "Si", "Si", "Ge", "Ge", "Ge", "Si", "Ge", "Si", "Si", "Si", "Si", "Ge", "Ge", "Ge", "Ge", "Si", "Si", "Si", "Si", "Ge", "Ge", "Ge", "Ge", "Si", "Si", "Si", "Si", "Ge", "Ge", "Ge", "Ge", "Si", "Si", "Si", "Si", "Ge", "Ge", "Ge", "Ge", "Si", "Si", "Si", "Si", "Ge", "Ge", "Ge", "Ge", "Si", "Si", "Si", "Si", "Ge", "Ge", "Ge", "Ge", "Si", "Si", "Si", "Si", "Ge", "Ge", "Ge", "Ge", "Si", "Ge", "Ge", "Ge", "Ge", "Si", "Si", "Si", "Ge", "Si", "Si", "Si", "Ge", "Si", "Ge", "Ge", "Si", "Ge", "Ge", "Si", "Si", "Si", "Ge", "Nb", "Nb", "Nb", "Nb", "Nb", "In", "Nb", "In", "Nb", "Nb", "Nb", "Ge", "Nb", "Nb", "Nb", "In", "In", "In", "Nb", "Nb", "Nb", "Nb", "Nb", "Nb", "Nb", "Nb", "Nb", "In", "In", "In", "Nb", "Nb", "Nb", "Nb", "Nb", "Nb", "Nb", "Nb", "Nb", "In", "In", "In", "Nb", "Nb", "Nb", "Nb", "Nb", "Nb"], "cartesian_positions_angstrom": [[-8.525, 2.19, -15.326], [-13.779, 2.162, -15.305], [-3.284, 2.125, -15.267], [-0.65, 3.524, -14.222], [-5.911, 3.526, -14.153], [-8.585, 4.993, -14.2], [-13.725, 4.972, -14.181], [-3.174, 4.913, -14.116], [-0.63, 0.784, -14.083], [-11.118, 3.475, -14.048], [-11.159, 0.757, -14.009], [-5.836, 0.751, -13.977], [-8.576, 2.272, -12.676], [-3.414, 2.076, -12.665], [-13.917, 2.202, -12.536], [-15.443, 4.6, -12.012], [-0.852, 2.284, -11.949], [-7.17, 4.719, -11.93], [-6.042, 2.202, -11.832], [-11.223, 1.996, -11.799], [-4.438, 4.473, -11.844], [-12.482, 4.295, -11.758], [-9.892, 5.155, -11.518], [-9.407, 2.101, -10.135], [-13.706, 1.436, -9.925], [-1.925, 1.386, -9.903], [-15.635, 5.513, -9.846], [-3.984, 0.099, -9.814], [-11.768, 5.522, -9.781], [-7.934, 5.556, -9.745], [-5.965, 1.417, -9.59], [-13.727, 2.724, -7.9], [-1.951, 2.754, -7.912], [-9.805, 2.802, -7.861], [-3.878, 4.184, -7.875], [-15.667, 4.12, -7.886], [-11.791, 4.129, -7.826], [-5.884, 2.876, -7.752], [-7.869, 4.198, -7.754], [-11.777, -0.014, -5.884], [-7.841, 0.045, -5.84], [-3.895, 0.005, -5.892], [-0.001, -0.026, -5.914], [-13.731, 1.38, -5.899], [-9.82, 1.382, -5.902], [-5.856, 1.396, -5.863], [-1.943, 1.396, -5.906], [-9.802, 2.772, -3.921], [-5.881, 2.772, -3.921], [-1.96, 2.772, -3.921], [-13.722, 2.772, -3.921], [-11.762, 4.158, -3.921], [-7.841, 4.158, -3.921], [-3.921, 4.158, -3.921], [0.0, 4.158, -3.921], [-7.841, 0.0, -1.96], [-3.921, 0.0, -1.96], [0.0, 0.0, -1.96], [-11.762, 0.0, -1.96], [-9.802, 1.386, -1.96], [-5.881, 1.386, -1.96], [-1.96, 1.386, -1.96], [-13.722, 1.386, -1.96], [-5.881, 2.772, 0.0], [-1.96, 2.772, 0.0], [-13.722, 2.772, 0.0], [-9.802, 2.772, 0.0], [-7.841, 4.158, 0.0], [-3.921, 4.158, 0.0], [0.0, 4.158, 0.0], [-11.762, 4.158, 0.0], [-3.921, 0.0, 1.96], [0.0, 0.0, 1.96], [-11.762, 0.0, 1.96], [-7.841, 0.0, 1.96], [-5.881, 1.386, 1.96], [-1.96, 1.386, 1.96], [-13.722, 1.386, 1.96], [-9.802, 1.386, 1.96], [-1.96, 2.772, 3.921], [-13.722, 2.772, 3.921], [-9.802, 2.772, 3.921], [-5.881, 2.772, 3.921], [-3.921, 4.158, 3.921], [0.0, 4.158, 3.921], [-11.762, 4.158, 3.921], [-7.841, 4.158, 3.921], [0.013, 0.007, 5.892], [-11.767, -0.023, 5.893], [-7.843, -0.015, 5.89], [-3.94, 0.01, 5.894], [-1.964, 1.39, 5.87], [-13.712, 1.389, 5.898], [-9.805, 1.366, 5.882], [-5.891, 1.392, 5.886], [-1.978, 2.895, 7.744], [-11.749, 4.101, 7.836], [-7.861, 4.118, 7.834], [-15.633, 4.17, 7.862], [-3.985, 4.195, 7.882], [-5.901, 2.755, 7.872], [-9.797, 2.725, 7.859], [-13.714, 2.732, 7.906], [-1.973, 1.417, 9.553], [-11.682, 5.539, 9.737], [-7.902, 5.5, 9.783], [-0.03, 0.052, 9.815], [-5.949, 1.378, 9.841], [-3.916, 0.074, 9.858], [-13.67, 1.378, 9.91], [-9.784, 1.467, 9.886], [-1.795, 2.141, 11.791], [-0.662, 4.529, 11.856], [-11.334, 4.562, 11.887], [-7.036, 2.252, 11.865], [-8.094, 4.491, 11.9], [-12.385, 2.199, 11.899], [-3.6, 4.431, 11.958], [-9.703, 2.297, 12.458], [-4.439, 1.88, 12.572], [-14.948, 2.141, 12.643], [-1.992, 0.653, 13.898], [-7.031, 0.761, 13.982], [-14.833, 4.921, 13.981], [-12.257, 0.781, 14.051], [-9.648, 5.01, 14.091], [-1.977, 3.477, 14.058], [-7.004, 3.537, 14.11], [-12.29, 3.519, 14.157], [-4.593, 5.001, 14.234], [-4.492, 2.143, 15.172], [-9.701, 2.19, 15.211], [-14.937, 2.122, 15.197], [-12.315, 2.082, 16.681], [-7.098, 2.068, 16.649], [-1.876, 2.028, 16.589], [-13.6, 4.868, 16.645], [-8.358, 4.842, 16.677], [-3.157, 4.823, 16.571], [-0.593, 4.815, 16.62], [-11.042, 4.86, 16.652], [-5.815, 4.864, 16.651], [-14.958, 2.09, 17.965], [-9.698, 2.099, 18.005], [-4.469, 2.086, 17.993], [-14.945, 4.858, 19.249], [-9.705, 4.868, 19.28], [-4.474, 4.852, 19.257], [-12.328, 0.712, 19.296], [-7.082, 0.709, 19.288], [-1.869, 0.704, 19.242], [-12.325, 3.476, 19.294], [-7.088, 3.464, 19.292], [-1.868, 3.453, 19.23], [-14.911, 2.089, 20.55], [-9.699, 2.1, 20.562], [-4.481, 2.086, 20.55], [-12.316, 2.089, 21.941], [-7.075, 2.054, 21.935], [-1.854, 2.069, 21.864], [-13.587, 4.85, 21.861], [-8.346, 4.838, 21.897], [-3.13, 4.859, 21.862], [-0.581, 4.854, 21.884], [-11.063, 4.871, 21.877], [-5.797, 4.841, 21.925]]}, "structure_relaxed_in_r2scan": {"lattice_angstrom": [[0.0, 5.545, 0.0], [-15.682, 0.0, 0.0], [-1.04, -0.027, 38.541]], "species": ["Nb", "Nb", "Nb", "Nb", "Nb", "In", "In", "In", "Nb", "Nb", "Nb", "Nb", "Nb", "Nb", "Nb", "Si", "Si", "Ge", "Si", "Si", "Ge", "Ge", "Nb", "Ge", "Ge", "Ge", "Si", "Si", "Si", "Si", "Ge", "Si", "Si", "Si", "Ge", "Ge", "Ge", "Si", "Ge", "Si", "Si", "Si", "Si", "Ge", "Ge", "Ge", "Ge", "Si", "Si", "Si", "Si", "Ge", "Ge", "Ge", "Ge", "Si", "Si", "Si", "Si", "Ge", "Ge", "Ge", "Ge", "Si", "Si", "Si", "Si", "Ge", "Ge", "Ge", "Ge", "Si", "Si", "Si", "Si", "Ge", "Ge", "Ge", "Ge", "Si", "Si", "Si", "Si", "Ge", "Ge", "Ge", "Ge", "Si", "Si", "Si", "Si", "Ge", "Ge", "Ge", "Ge", "Si", "Ge", "Ge", "Ge", "Ge", "Si", "Si", "Si", "Ge", "Si", "Si", "Si", "Ge", "Si", "Ge", "Ge", "Si", "Ge", "Ge", "Si", "Si", "Si", "Ge", "Nb", "Nb", "Nb", "Nb", "Nb", "In", "Nb", "In", "Nb", "Nb", "Nb", "Ge", "Nb", "Nb", "Nb", "In", "In", "In", "Nb", "Nb", "Nb", "Nb", "Nb", "Nb", "Nb", "Nb", "Nb", "In", "In", "In", "Nb", "Nb", "Nb", "Nb", "Nb", "Nb", "Nb", "Nb", "Nb", "In", "In", "In", "Nb", "Nb", "Nb", "Nb", "Nb", "Nb"], "cartesian_positions_angstrom": [[-8.544, 2.306, -15.314], [-13.873, 2.227, -15.252], [-3.339, 2.177, -15.235], [-0.707, 3.555, -14.174], [-5.945, 3.57, -14.143], [-8.615, 5.114, -14.2], [-13.791, 5.059, -14.056], [-3.253, 4.952, -14.114], [-0.701, 0.852, -14.088], [-11.149, 3.581, -14.02], [-11.178, 0.845, -13.977], [-5.892, 0.817, -14.061], [-8.628, 2.457, -12.674], [-3.441, 2.099, -12.635], [-13.867, 2.372, -12.444], [-15.675, 4.575, -11.93], [-0.786, 2.23, -11.887], [-7.113, 4.821, -11.957], [-6.106, 2.19, -11.853], [-11.245, 2.069, -11.765], [-4.413, 4.425, -11.765], [-12.382, 4.363, -11.715], [-9.845, 5.224, -11.491], [-9.391, 2.175, -10.148], [-13.722, 1.391, -9.902], [-1.918, 1.418, -9.875], [-15.658, 5.5, -9.767], [-3.992, 0.135, -9.777], [-11.743, 5.526, -9.705], [-7.947, 5.605, -9.7], [-5.971, 1.459, -9.602], [-13.738, 2.704, -7.879], [-1.967, 2.755, -7.869], [-9.794, 2.808, -7.841], [-3.878, 4.206, -7.856], [-15.684, 4.101, -7.844], [-11.797, 4.107, -7.804], [-5.885, 2.903, -7.754], [-7.869, 4.217, -7.748], [-11.776, -0.018, -5.874], [-7.834, 0.052, -5.831], [-3.902, 0.014, -5.875], [-0.001, -0.024, -5.896], [-13.731, 1.37, -5.888], [-9.816, 1.375, -5.9], [-5.858, 1.409, -5.872], [-1.952, 1.385, -5.89], [-9.802, 2.772, -3.921], [-5.881, 2.772, -3.921], [-1.96, 2.772, -3.921], [-13.722, 2.772, -3.921], [-11.762, 4.158, -3.921], [-7.841, 4.158, -3.921], [-3.921, 4.158, -3.921], [0.0, 4.158, -3.921], [-7.841, 0.0, -1.96], [-3.921, 0.0, -1.96], [0.0, 0.0, -1.96], [-11.762, 0.0, -1.96], [-9.802, 1.386, -1.96], [-5.881, 1.386, -1.96], [-1.96, 1.386, -1.96], [-13.722, 1.386, -1.96], [-5.881, 2.772, 0.0], [-1.96, 2.772, 0.0], [-13.722, 2.772, 0.0], [-9.802, 2.772, 0.0], [-7.841, 4.158, 0.0], [-3.921, 4.158, 0.0], [0.0, 4.158, 0.0], [-11.762, 4.158, 0.0], [-3.921, 0.0, 1.96], [0.0, 0.0, 1.96], [-11.762, 0.0, 1.96], [-7.841, 0.0, 1.96], [-5.881, 1.386, 1.96], [-1.96, 1.386, 1.96], [-13.722, 1.386, 1.96], [-9.802, 1.386, 1.96], [-1.96, 2.772, 3.921], [-13.722, 2.772, 3.921], [-9.802, 2.772, 3.921], [-5.881, 2.772, 3.921], [-3.921, 4.158, 3.921], [0.0, 4.158, 3.921], [-11.762, 4.158, 3.921], [-7.841, 4.158, 3.921], [0.001, 0.012, 5.882], [-11.774, -0.022, 5.878], [-7.851, -0.011, 5.875], [-3.938, 0.02, 5.882], [-1.972, 1.401, 5.88], [-13.725, 1.379, 5.892], [-9.815, 1.363, 5.874], [-5.892, 1.384, 5.874], [-1.984, 2.895, 7.765], [-11.771, 4.093, 7.809], [-7.865, 4.107, 7.798], [-15.646, 4.174, 7.846], [-3.981, 4.21, 7.868], [-5.893, 2.771, 7.827], [-9.808, 2.725, 7.836], [-13.733, 2.737, 7.877], [-1.998, 1.438, 9.599], [-11.729, 5.549, 9.675], [-7.897, 5.504, 9.707], [-0.049, 0.054, 9.78], [-5.964, 1.401, 9.785], [-3.939, 0.081, 9.85], [-13.692, 1.444, 9.932], [-9.796, 1.418, 9.839], [-1.558, 2.081, 11.823], [-0.646, 4.56, 11.853], [-11.616, 4.567, 11.837], [-7.011, 2.228, 11.789], [-7.918, 4.516, 11.82], [-12.166, 2.094, 11.853], [-3.674, 4.396, 11.935], [-9.615, 2.418, 12.361], [-4.358, 1.857, 12.476], [-14.723, 2.387, 12.591], [-1.943, 0.677, 13.938], [-6.96, 0.808, 13.94], [-14.847, 5.046, 14.057], [-12.23, 0.811, 14.095], [-9.602, 5.05, 13.933], [-1.931, 3.484, 14.0], [-6.925, 3.568, 14.015], [-12.27, 3.539, 14.128], [-4.537, 5.087, 14.22], [-4.4, 2.196, 15.102], [-9.642, 2.207, 15.12], [-14.863, 2.211, 15.195], [-12.235, 2.16, 16.701], [-7.036, 2.15, 16.564], [-1.812, 2.105, 16.576], [-13.462, 4.878, 16.666], [-8.29, 4.886, 16.552], [-3.072, 4.832, 16.489], [-0.542, 4.935, 16.648], [-10.968, 4.988, 16.584], [-5.794, 4.967, 16.606], [-14.887, 2.16, 18.008], [-9.585, 2.196, 18.002], [-4.434, 2.174, 17.951], [-14.863, 4.917, 19.254], [-9.618, 4.952, 19.219], [-4.389, 4.928, 19.187], [-12.251, 0.748, 19.302], [-7.014, 0.764, 19.179], [-1.79, 0.738, 19.183], [-12.234, 3.555, 19.319], [-6.997, 3.552, 19.202], [-1.781, 3.534, 19.198], [-14.837, 2.146, 20.488], [-9.667, 2.187, 20.504], [-4.378, 2.159, 20.426], [-12.256, 2.128, 21.939], [-6.982, 2.113, 21.821], [-1.791, 2.116, 21.798], [-13.514, 4.827, 21.874], [-8.23, 4.818, 21.839], [-3.029, 4.818, 21.794], [-0.553, 4.973, 21.865], [-11.039, 4.94, 21.803], [-5.733, 4.963, 21.842]]}}, {"contact_face": "(210)", "contact_strains_percent": [4.5, -0.9], "area_angstrom2": 65.2, "formula": "Ge38In9Nb32Si37", "electron_barrier_eV": 0.48, "hole_barrier_eV": 0.56, "interface_energy_J_per_m2": 0.41, "rough_electron_barriers_at_the_semiconductors_upper_and_lower_faces_from_the_field_in_its_middle_eV": [0.35, 0.6], "depth_of_the_deepest_atom_whose_bonding_differs_from_the_bulks_angstrom": 3.9, "k_mesh": [6, 2, 1], "largest_force_eV_per_angstrom": 0.07, "relaxation_settled": true, "thickest_mixed_layer_angstrom": 2.5, "contact_atoms": 41, "contact_atoms_over_3.6_angstrom_from_the_semiconductors": 20, "structure_from_the_learned_potential": {"lattice_angstrom": [[0.0, 5.545, 0.0], [-11.762, 0.0, 0.0], [4.616, -2.084, 35.613]], "species": ["In", "Nb", "In", "Nb", "Nb", "Nb", "Nb", "Nb", "Si", "Ge", "Nb", "Si", "Si", "Ge", "Ge", "Ge", "Si", "Si", "Ge", "Si", "Ge", "Si", "Ge", "Si", "Ge", "Si", "Ge", "Si", "Si", "Si", "Ge", "Ge", "Ge", "Si", "Si", "Si", "Ge", "Ge", "Ge", "Si", "Si", "Si", "Ge", "Ge", "Ge", "Si", "Si", "Si", "Ge", "Ge", "Ge", "Si", "Si", "Si", "Ge", "Ge", "Ge", "Si", "Si", "Si", "Ge", "Ge", "Ge", "Si", "Si", "Si", "Ge", "Ge", "Ge", "Ge", "Si", "Ge", "Si", "Ge", "Si", "Si", "Ge", "Si", "Nb", "Ge", "Nb", "Ge", "Si", "Ge", "Ge", "Nb", "Nb", "Nb", "Nb", "Si", "In", "Nb", "In", "Nb", "In", "Nb", "Nb", "Nb", "Nb", "Nb", "In", "Nb", "Nb", "Nb", "In", "Nb", "Nb", "Nb", "In", "Nb", "Nb", "Nb", "In", "Nb", "Nb", "Nb"], "cartesian_positions_angstrom": [[-6.475, 0.405, -14.921], [-11.396, 0.48, -14.545], [-10.168, 3.056, -13.912], [-4.182, 1.9, -13.794], [-4.059, 4.68, -13.686], [-7.174, 3.15, -13.634], [-1.338, 3.404, -13.781], [-8.951, 0.371, -13.526], [-1.91, 0.712, -13.203], [-11.32, 4.89, -12.141], [-6.215, 0.321, -11.928], [-5.37, 3.133, -11.761], [-8.473, 1.938, -11.626], [-8.472, 4.334, -11.525], [-2.744, 3.133, -11.601], [-2.125, 1.326, -9.926], [-3.948, 5.214, -10.278], [0.019, 0.138, -9.916], [-5.726, 1.472, -9.713], [-7.786, 5.533, -9.601], [-9.729, 1.412, -9.63], [-1.998, 2.723, -7.935], [-0.05, 4.192, -7.964], [-5.8, 2.749, -7.741], [-3.91, 4.188, -7.995], [-9.812, 2.861, -7.786], [-7.77, 4.104, -7.723], [-0.031, -0.018, -5.93], [-7.838, 0.021, -5.847], [-3.883, -0.044, -5.943], [-1.963, 1.408, -5.906], [-9.83, 1.386, -5.881], [-5.836, 1.334, -5.83], [-9.802, 2.772, -3.921], [-5.881, 2.772, -3.921], [-1.96, 2.772, -3.921], [0.0, 4.158, -3.921], [-7.841, 4.158, -3.921], [-3.921, 4.158, -3.921], [-7.841, 0.0, -1.96], [-3.921, 0.0, -1.96], [0.0, 0.0, -1.96], [-9.802, 1.386, -1.96], [-5.881, 1.386, -1.96], [-1.96, 1.386, -1.96], [-5.881, 2.772, 0.0], [-1.96, 2.772, 0.0], [-9.802, 2.772, 0.0], [-7.841, 4.158, 0.0], [-3.921, 4.158, 0.0], [0.0, 4.158, 0.0], [-3.921, 0.0, 1.96], [0.0, 0.0, 1.96], [-7.841, 0.0, 1.96], [-5.881, 1.386, 1.96], [-1.96, 1.386, 1.96], [-9.802, 1.386, 1.96], [-1.96, 2.772, 3.921], [-9.802, 2.772, 3.921], [-5.881, 2.772, 3.921], [-3.921, 4.158, 3.921], [0.0, 4.158, 3.921], [-7.841, 4.158, 3.921], [0.013, -0.01, 5.932], [-7.839, 0.0, 5.906], [-3.908, -0.006, 5.832], [-1.944, 1.379, 5.887], [-9.819, 1.413, 5.875], [-5.866, 1.376, 5.893], [-4.078, 4.206, 7.8], [-9.844, 2.831, 7.843], [-7.808, 4.076, 7.82], [-2.516, 2.4, 7.994], [0.08, 4.462, 8.13], [-5.925, 2.681, 7.931], [-3.654, 0.645, 9.194], [-9.723, 0.745, 9.092], [-7.726, -0.282, 9.916], [-2.01, 4.225, 9.953], [-5.799, 1.463, 10.048], [-11.012, 2.737, 10.295], [-1.57, 1.506, 10.213], [-11.454, -0.065, 10.579], [-4.491, 3.899, 11.024], [-8.744, 3.617, 11.481], [-9.397, 1.027, 12.026], [-6.55, 5.371, 12.206], [-3.561, 1.376, 11.979], [-6.427, 2.584, 12.422], [-2.083, 3.973, 12.49], [-0.585, 1.407, 12.719], [-11.244, 4.122, 12.775], [-4.352, 4.204, 13.765], [-8.89, 3.956, 14.121], [-7.706, 1.154, 14.613], [-4.774, 1.37, 14.673], [-1.894, -0.115, 14.772], [-2.031, 2.641, 14.794], [-10.575, 1.116, 14.812], [-6.678, 3.925, 15.304], [-11.334, 3.908, 15.81], [-4.201, 3.967, 16.587], [-0.144, 1.152, 17.021], [-8.987, 5.36, 16.979], [-3.088, 1.2, 17.116], [-8.97, 2.545, 17.0], [-6.039, 1.202, 17.084], [-1.902, 3.976, 17.692], [-6.612, 3.975, 18.194], [-11.369, 3.936, 18.849], [-7.256, 1.219, 19.312], [-4.204, 5.287, 19.41], [-10.197, 1.181, 19.422], [-4.282, 2.548, 19.473], [-1.363, 1.124, 19.529], [-9.043, 3.947, 19.843]]}, "structure_relaxed_in_r2scan": {"lattice_angstrom": [[0.0, 5.545, 0.0], [-11.762, 0.0, 0.0], [4.615, -2.028, 35.571]], "species": ["In", "Nb", "In", "Nb", "Nb", "Nb", "Nb", "Nb", "Si", "Ge", "Nb", "Si", "Si", "Ge", "Ge", "Ge", "Si", "Si", "Ge", "Si", "Ge", "Si", "Ge", "Si", "Ge", "Si", "Ge", "Si", "Si", "Si", "Ge", "Ge", "Ge", "Si", "Si", "Si", "Ge", "Ge", "Ge", "Si", "Si", "Si", "Ge", "Ge", "Ge", "Si", "Si", "Si", "Ge", "Ge", "Ge", "Si", "Si", "Si", "Ge", "Ge", "Ge", "Si", "Si", "Si", "Ge", "Ge", "Ge", "Si", "Si", "Si", "Ge", "Ge", "Ge", "Ge", "Si", "Ge", "Si", "Ge", "Si", "Si", "Ge", "Si", "Nb", "Ge", "Nb", "Ge", "Si", "Ge", "Ge", "Nb", "Nb", "Nb", "Nb", "Si", "In", "Nb", "In", "Nb", "In", "Nb", "Nb", "Nb", "Nb", "Nb", "In", "Nb", "Nb", "Nb", "In", "Nb", "Nb", "Nb", "In", "Nb", "Nb", "Nb", "In", "Nb", "Nb", "Nb"], "cartesian_positions_angstrom": [[-6.443, 0.425, -14.868], [-11.389, 0.5, -14.485], [-10.126, 3.068, -13.87], [-4.148, 1.895, -13.702], [-4.082, 4.668, -13.691], [-7.155, 3.149, -13.593], [-1.278, 3.26, -13.702], [-8.922, 0.357, -13.49], [-1.914, 0.59, -13.234], [-11.347, 4.85, -12.116], [-6.194, 0.26, -11.8], [-5.388, 3.148, -11.662], [-8.389, 1.88, -11.562], [-8.51, 4.3, -11.478], [-2.792, 3.185, -11.504], [-2.17, 1.355, -9.888], [-3.927, 5.142, -10.376], [-0.01, 0.181, -9.914], [-5.838, 1.562, -9.71], [-7.788, 5.455, -9.547], [-9.701, 1.362, -9.601], [-2.02, 2.752, -7.901], [-0.062, 4.205, -7.968], [-5.798, 2.774, -7.686], [-3.92, 4.233, -8.006], [-9.824, 2.849, -7.781], [-7.788, 4.077, -7.673], [-0.037, -0.015, -5.927], [-7.845, 0.028, -5.832], [-3.885, -0.031, -5.93], [-1.968, 1.412, -5.899], [-9.845, 1.385, -5.879], [-5.839, 1.326, -5.814], [-9.802, 2.772, -3.921], [-5.881, 2.772, -3.921], [-1.96, 2.772, -3.921], [0.0, 4.158, -3.921], [-7.841, 4.158, -3.921], [-3.921, 4.158, -3.921], [-7.841, 0.0, -1.96], [-3.921, 0.0, -1.96], [0.0, 0.0, -1.96], [-9.802, 1.386, -1.96], [-5.881, 1.386, -1.96], [-1.96, 1.386, -1.96], [-5.881, 2.772, 0.0], [-1.96, 2.772, 0.0], [-9.802, 2.772, 0.0], [-7.841, 4.158, 0.0], [-3.921, 4.158, 0.0], [0.0, 4.158, 0.0], [-3.921, 0.0, 1.96], [0.0, 0.0, 1.96], [-7.841, 0.0, 1.96], [-5.881, 1.386, 1.96], [-1.96, 1.386, 1.96], [-9.802, 1.386, 1.96], [-1.96, 2.772, 3.921], [-9.802, 2.772, 3.921], [-5.881, 2.772, 3.921], [-3.921, 4.158, 3.921], [0.0, 4.158, 3.921], [-7.841, 4.158, 3.921], [0.032, -0.001, 5.919], [-7.83, -0.001, 5.896], [-3.907, 0.006, 5.814], [-1.936, 1.382, 5.888], [-9.802, 1.416, 5.884], [-5.865, 1.371, 5.876], [-4.1, 4.216, 7.787], [-9.823, 2.832, 7.844], [-7.809, 4.095, 7.829], [-2.587, 2.377, 7.971], [0.074, 4.439, 8.103], [-5.944, 2.678, 7.888], [-3.714, 0.653, 9.165], [-9.722, 0.748, 9.073], [-7.73, -0.306, 9.934], [-2.032, 4.192, 9.901], [-5.868, 1.47, 10.02], [-11.098, 2.75, 10.221], [-1.623, 1.471, 10.19], [-11.479, -0.092, 10.523], [-4.471, 4.009, 11.043], [-8.822, 3.6, 11.508], [-9.431, 0.979, 11.971], [-6.526, 5.433, 12.254], [-3.636, 1.33, 11.955], [-6.474, 2.649, 12.341], [-2.084, 3.949, 12.45], [-0.635, 1.38, 12.676], [-11.232, 4.109, 12.758], [-4.353, 4.133, 13.762], [-8.947, 4.059, 14.124], [-7.744, 1.23, 14.594], [-4.805, 1.34, 14.679], [-1.939, -0.114, 14.756], [-2.004, 2.622, 14.776], [-10.621, 1.121, 14.763], [-6.711, 3.967, 15.272], [-11.359, 3.924, 15.836], [-4.188, 3.967, 16.57], [-0.138, 1.159, 17.002], [-8.992, 5.389, 16.962], [-3.102, 1.212, 17.126], [-8.977, 2.589, 16.994], [-6.059, 1.225, 17.046], [-1.925, 3.993, 17.69], [-6.586, 4.018, 18.183], [-11.365, 3.953, 18.834], [-7.261, 1.3, 19.337], [-4.203, 5.317, 19.449], [-10.183, 1.169, 19.431], [-4.235, 2.607, 19.475], [-1.358, 1.196, 19.539], [-9.014, 3.893, 19.811]]}}, {"contact_face": "(100)", "contact_strains_percent": [4.5, -1.5], "area_angstrom2": 87.0, "formula": "Ge51In17Nb58Si51", "electron_barrier_eV": 0.73, "hole_barrier_eV": 0.31, "interface_energy_J_per_m2": 0.58, "rough_electron_barriers_at_the_semiconductors_upper_and_lower_faces_from_the_field_in_its_middle_eV": [1.04, 0.42], "depth_of_the_deepest_atom_whose_bonding_differs_from_the_bulks_angstrom": 3.7, "k_mesh": [4, 2, 1], "largest_force_eV_per_angstrom": 0.067, "relaxation_settled": true, "thickest_mixed_layer_angstrom": 1.8, "contact_atoms": 75, "contact_atoms_over_3.6_angstrom_from_the_semiconductors": 47, "structure_from_the_learned_potential": {"lattice_angstrom": [[-7.841, 0.0, 0.0], [-3.921, -11.089, 0.0], [-1.39, 5.28, 40.766]], "species": ["Nb", "Nb", "Nb", "Nb", "In", "Nb", "In", "Nb", "Nb", "Nb", "In", "Nb", "Nb", "Nb", "Nb", "Si", "Si", "Ge", "Ge", "Si", "Ge", "Ge", "Nb", "Si", "Ge", "Si", "Ge", "Ge", "Si", "Ge", "Si", "Si", "Ge", "Ge", "Si", "Si", "Ge", "Ge", "Si", "Si", "Si", "Si", "Si", "Ge", "Ge", "Ge", "Ge", "Si", "Si", "Si", "Si", "Ge", "Ge", "Ge", "Ge", "Si", "Si", "Si", "Si", "Ge", "Ge", "Ge", "Ge", "Si", "Si", "Si", "Si", "Ge", "Ge", "Ge", "Ge", "Si", "Si", "Si", "Si", "Ge", "Ge", "Ge", "Ge", "Si", "Si", "Si", "Si", "Ge", "Ge", "Ge", "Ge", "Si", "Si", "Si", "Si", "Ge", "Ge", "Ge", "Ge", "Si", "Ge", "Ge", "Si", "Ge", "Si", "Si", "Ge", "Ge", "Si", "Ge", "Si", "Ge", "Si", "Ge", "Si", "Ge", "Ge", "Si", "Si", "Si", "Si", "Nb", "Nb", "Nb", "In", "Nb", "Nb", "In", "Nb", "Nb", "Nb", "Nb", "Ge", "Nb", "Nb", "Nb", "In", "In", "In", "Nb", "Nb", "Nb", "Nb", "Nb", "Nb", "Nb", "Nb", "Nb", "In", "In", "In", "Nb", "Nb", "Nb", "Nb", "Nb", "Nb", "Nb", "Nb", "Nb", "In", "In", "In", "Nb", "Nb", "Nb", "Nb", "Nb", "Nb", "Nb", "Nb", "Nb", "In", "In", "In", "Nb", "Nb", "Nb", "Nb", "Nb", "Nb"], "cartesian_positions_angstrom": [[-2.107, -2.035, -15.118], [-6.081, -5.642, -15.148], [-9.997, -9.355, -15.187], [-9.065, -6.7, -14.015], [-4.019, -0.073, -14.112], [-3.122, -4.705, -13.894], [-4.083, -7.432, -14.036], [-5.148, -2.966, -13.89], [-5.06, -10.226, -13.941], [-6.946, -8.32, -13.88], [-8.081, -3.963, -13.803], [-7.03, -1.044, -13.848], [-2.346, -2.066, -12.366], [-10.053, -9.397, -12.504], [-6.04, -5.705, -12.152], [-5.16, -8.406, -11.786], [-7.569, -2.55, -11.666], [-5.106, -1.104, -11.844], [-10.258, -6.454, -11.701], [-7.997, -7.571, -11.656], [-0.554, -0.173, -11.632], [-4.098, -3.936, -11.456], [-7.228, -10.074, -11.53], [-4.355, -6.62, -10.372], [-1.777, -3.764, -10.22], [-7.929, -5.674, -10.116], [-6.272, -3.767, -10.06], [-9.497, -9.62, -9.817], [-11.527, -10.835, -9.48], [-5.682, -9.51, -9.533], [-7.939, -11.583, -9.746], [-1.906, -2.849, -7.929], [-3.907, -6.937, -7.945], [-7.853, -6.774, -7.909], [-5.949, -2.867, -7.83], [-9.721, -8.256, -7.882], [-7.838, -1.397, -7.772], [-3.924, -1.606, -7.708], [-5.922, -8.162, -7.659], [-7.852, -5.536, -5.874], [-3.885, -5.544, -5.946], [-3.939, -0.019, -5.887], [0.008, 0.024, -5.856], [-9.789, -9.67, -5.913], [-5.902, -9.715, -5.847], [-5.879, -4.211, -5.863], [-1.935, -4.148, -5.899], [-5.881, -2.772, -3.921], [-1.96, -2.772, -3.921], [-5.881, -8.317, -3.921], [-9.802, -8.317, -3.921], [-7.841, -6.931, -3.921], [-3.921, -6.931, -3.921], [-3.921, -1.386, -3.921], [-7.841, -1.386, -3.921], [-3.921, 0.0, -1.96], [0.0, 0.0, -1.96], [-3.921, -5.545, -1.96], [-7.841, -5.545, -1.96], [-5.881, -4.158, -1.96], [-1.96, -4.158, -1.96], [-5.881, -9.703, -1.96], [-9.802, -9.703, -1.96], [-5.881, -8.317, 0.0], [-9.802, -8.317, 0.0], [-1.96, -2.772, 0.0], [-5.881, -2.772, 0.0], [-3.921, -1.386, 0.0], [-7.841, -1.386, 0.0], [-3.921, -6.931, 0.0], [-7.841, -6.931, 0.0], [-3.921, -5.545, 1.96], [-7.841, -5.545, 1.96], [0.0, 0.0, 1.96], [-3.921, 0.0, 1.96], [-5.881, -9.703, 1.96], [-9.802, -9.703, 1.96], [-1.96, -4.158, 1.96], [-5.881, -4.158, 1.96], [-1.96, -2.772, 3.921], [-5.881, -2.772, 3.921], [-9.802, -8.317, 3.921], [-5.881, -8.317, 3.921], [-3.921, -6.931, 3.921], [-7.841, -6.931, 3.921], [-7.841, -1.386, 3.921], [-3.921, -1.386, 3.921], [0.026, -0.026, 5.898], [-3.944, 0.021, 5.86], [-7.859, -5.53, 5.909], [-3.921, -5.6, 5.934], [-1.992, -4.168, 5.916], [-5.864, -4.196, 5.868], [-9.814, -9.655, 5.913], [-5.864, -9.724, 5.84], [-5.82, -8.156, 7.643], [-3.972, -1.42, 7.762], [-7.787, -1.496, 7.813], [-9.892, -8.181, 7.849], [-7.84, -6.9, 7.889], [-1.977, -2.75, 7.899], [-5.837, -2.914, 7.894], [-3.96, -6.696, 8.089], [-5.929, -9.766, 9.314], [-3.976, 0.024, 9.643], [-9.935, -9.719, 9.702], [-0.092, -0.098, 9.735], [-5.547, -4.232, 9.959], [-7.355, -6.022, 10.136], [-2.088, -3.326, 10.257], [-9.359, -5.763, 11.395], [-7.773, -3.515, 11.468], [-3.05, -1.182, 11.522], [-5.611, -2.15, 11.53], [-5.401, -9.47, 11.594], [-10.648, -8.517, 11.667], [-4.733, -6.774, 11.684], [-3.773, -4.22, 12.093], [-7.554, -0.386, 12.305], [-7.254, -7.596, 12.291], [-9.242, -9.712, 13.606], [-2.617, -6.74, 13.596], [-8.274, -5.143, 13.746], [-1.553, -2.369, 13.79], [-6.369, -10.619, 13.74], [-4.483, -1.454, 13.818], [-4.448, -8.655, 13.83], [-6.465, -3.215, 13.841], [-5.514, -5.912, 13.889], [-7.425, -0.416, 14.963], [-3.612, -4.139, 14.934], [-7.364, -7.785, 14.946], [-5.49, -2.275, 16.415], [-5.476, -9.659, 16.372], [-9.42, -5.972, 16.296], [-8.367, -10.548, 16.323], [-4.457, -6.839, 16.301], [-8.37, -3.177, 16.4], [-2.618, -1.359, 16.332], [-10.411, -8.778, 16.3], [-6.518, -5.086, 16.336], [-3.509, -4.123, 17.655], [-7.45, -0.407, 17.649], [-7.456, -7.804, 17.64], [-1.573, -2.246, 18.975], [-9.409, -9.657, 18.961], [-5.483, -5.971, 18.965], [-6.537, -3.164, 18.995], [-6.522, -10.526, 18.987], [-2.597, -6.858, 18.936], [-4.446, -1.36, 18.992], [-4.44, -8.771, 18.991], [-8.382, -5.069, 18.94], [-3.526, -4.111, 20.273], [-7.445, -0.41, 20.302], [-7.435, -7.823, 20.285], [-5.485, -2.273, 21.595], [-5.484, -9.653, 21.639], [-9.411, -5.974, 21.561], [-8.373, -10.542, 21.61], [-4.446, -6.859, 21.611], [-8.368, -3.165, 21.587], [-2.608, -1.362, 21.596], [-10.445, -8.77, 21.614], [-6.521, -5.087, 21.612], [-3.527, -4.131, 22.908], [-7.427, -0.402, 22.924], [-7.463, -7.798, 22.929], [-1.538, -2.267, 24.198], [-9.408, -9.644, 24.256], [-5.479, -5.987, 24.25], [-6.501, -3.164, 24.213], [-6.51, -10.531, 24.282], [-2.602, -6.862, 24.198], [-4.429, -1.338, 24.174], [-4.468, -8.79, 24.32], [-8.328, -5.054, 24.125]]}, "structure_relaxed_in_r2scan": {"lattice_angstrom": [[-7.841, 0.0, 0.0], [-3.921, -11.089, 0.0], [-1.433, 5.305, 40.751]], "species": ["Nb", "Nb", "Nb", "Nb", "In", "Nb", "In", "Nb", "Nb", "Nb", "In", "Nb", "Nb", "Nb", "Nb", "Si", "Si", "Ge", "Ge", "Si", "Ge", "Ge", "Nb", "Si", "Ge", "Si", "Ge", "Ge", "Si", "Ge", "Si", "Si", "Ge", "Ge", "Si", "Si", "Ge", "Ge", "Si", "Si", "Si", "Si", "Si", "Ge", "Ge", "Ge", "Ge", "Si", "Si", "Si", "Si", "Ge", "Ge", "Ge", "Ge", "Si", "Si", "Si", "Si", "Ge", "Ge", "Ge", "Ge", "Si", "Si", "Si", "Si", "Ge", "Ge", "Ge", "Ge", "Si", "Si", "Si", "Si", "Ge", "Ge", "Ge", "Ge", "Si", "Si", "Si", "Si", "Ge", "Ge", "Ge", "Ge", "Si", "Si", "Si", "Si", "Ge", "Ge", "Ge", "Ge", "Si", "Ge", "Ge", "Si", "Ge", "Si", "Si", "Ge", "Ge", "Si", "Ge", "Si", "Ge", "Si", "Ge", "Si", "Ge", "Ge", "Si", "Si", "Si", "Si", "Nb", "Nb", "Nb", "In", "Nb", "Nb", "In", "Nb", "Nb", "Nb", "Nb", "Ge", "Nb", "Nb", "Nb", "In", "In", "In", "Nb", "Nb", "Nb", "Nb", "Nb", "Nb", "Nb", "Nb", "Nb", "In", "In", "In", "Nb", "Nb", "Nb", "Nb", "Nb", "Nb", "Nb", "Nb", "Nb", "In", "In", "In", "Nb", "Nb", "Nb", "Nb", "Nb", "Nb", "Nb", "Nb", "Nb", "In", "In", "In", "Nb", "Nb", "Nb", "Nb", "Nb", "Nb"], "cartesian_positions_angstrom": [[-2.079, -2.052, -15.092], [-6.023, -5.646, -15.11], [-9.942, -9.372, -15.138], [-9.014, -6.702, -13.993], [-3.99, -0.097, -14.064], [-3.02, -4.742, -13.916], [-4.049, -7.453, -13.987], [-5.018, -3.024, -13.893], [-5.036, -10.265, -13.951], [-6.922, -8.331, -13.89], [-7.997, -3.929, -13.796], [-6.952, -1.041, -13.847], [-2.314, -2.058, -12.362], [-10.043, -9.472, -12.494], [-6.023, -5.713, -12.121], [-5.173, -8.429, -11.745], [-7.561, -2.557, -11.618], [-5.143, -1.215, -11.772], [-10.22, -6.553, -11.678], [-7.903, -7.582, -11.629], [-0.548, -0.181, -11.643], [-4.01, -4.008, -11.483], [-7.22, -10.111, -11.482], [-4.342, -6.616, -10.367], [-1.765, -3.712, -10.18], [-8.013, -5.692, -10.103], [-6.289, -3.852, -10.065], [-9.477, -9.593, -9.808], [-11.492, -10.829, -9.503], [-5.657, -9.525, -9.529], [-8.067, -11.579, -9.709], [-1.919, -2.829, -7.901], [-3.918, -6.916, -7.936], [-7.878, -6.766, -7.891], [-5.958, -2.882, -7.834], [-9.738, -8.253, -7.86], [-7.835, -1.389, -7.794], [-3.944, -1.602, -7.69], [-5.934, -8.157, -7.672], [-7.861, -5.532, -5.859], [-3.896, -5.535, -5.934], [-3.949, -0.013, -5.876], [-0.0, 0.019, -5.862], [-9.802, -9.674, -5.909], [-5.912, -9.71, -5.858], [-5.894, -4.212, -5.858], [-1.944, -4.149, -5.889], [-5.881, -2.772, -3.921], [-1.96, -2.772, -3.921], [-5.881, -8.317, -3.921], [-9.802, -8.317, -3.921], [-7.841, -6.931, -3.921], [-3.921, -6.931, -3.921], [-3.921, -1.386, -3.921], [-7.841, -1.386, -3.921], [-3.921, 0.0, -1.96], [0.0, 0.0, -1.96], [-3.921, -5.545, -1.96], [-7.841, -5.545, -1.96], [-5.881, -4.158, -1.96], [-1.96, -4.158, -1.96], [-5.881, -9.703, -1.96], [-9.802, -9.703, -1.96], [-5.881, -8.317, 0.0], [-9.802, -8.317, 0.0], [-1.96, -2.772, 0.0], [-5.881, -2.772, 0.0], [-3.921, -1.386, 0.0], [-7.841, -1.386, 0.0], [-3.921, -6.931, 0.0], [-7.841, -6.931, 0.0], [-3.921, -5.545, 1.96], [-7.841, -5.545, 1.96], [0.0, 0.0, 1.96], [-3.921, 0.0, 1.96], [-5.881, -9.703, 1.96], [-9.802, -9.703, 1.96], [-1.96, -4.158, 1.96], [-5.881, -4.158, 1.96], [-1.96, -2.772, 3.921], [-5.881, -2.772, 3.921], [-9.802, -8.317, 3.921], [-5.881, -8.317, 3.921], [-3.921, -6.931, 3.921], [-7.841, -6.931, 3.921], [-7.841, -1.386, 3.921], [-3.921, -1.386, 3.921], [0.042, -0.022, 5.887], [-3.924, 0.029, 5.845], [-7.831, -5.544, 5.906], [-3.907, -5.62, 5.938], [-1.978, -4.202, 5.886], [-5.84, -4.213, 5.855], [-9.797, -9.659, 5.909], [-5.848, -9.723, 5.849], [-5.769, -8.185, 7.676], [-3.953, -1.416, 7.738], [-7.752, -1.533, 7.772], [-9.868, -8.19, 7.839], [-7.803, -6.936, 7.882], [-1.961, -2.764, 7.828], [-5.801, -2.928, 7.871], [-3.93, -6.7, 8.11], [-5.83, -9.833, 9.336], [-3.915, 0.001, 9.644], [-9.888, -9.729, 9.698], [0.007, -0.164, 9.687], [-5.607, -4.168, 9.986], [-7.335, -5.986, 10.078], [-2.144, -3.461, 10.155], [-9.284, -5.651, 11.398], [-7.922, -3.236, 11.539], [-3.155, -1.252, 11.542], [-5.633, -2.11, 11.541], [-5.47, -9.342, 11.619], [-10.765, -8.511, 11.625], [-4.703, -6.768, 11.663], [-3.772, -4.186, 12.101], [-7.646, -0.344, 12.296], [-7.268, -7.48, 12.278], [-9.303, -9.63, 13.661], [-2.609, -6.699, 13.574], [-8.302, -5.084, 13.75], [-1.603, -2.308, 13.802], [-6.416, -10.587, 13.726], [-4.506, -1.41, 13.837], [-4.446, -8.66, 13.865], [-6.539, -3.113, 13.841], [-5.569, -5.872, 13.882], [-7.443, -0.376, 14.951], [-3.668, -4.111, 14.902], [-7.363, -7.75, 14.947], [-5.524, -2.245, 16.436], [-5.511, -9.637, 16.392], [-9.445, -5.934, 16.295], [-8.391, -10.502, 16.381], [-4.47, -6.793, 16.301], [-8.408, -3.116, 16.403], [-2.668, -1.348, 16.334], [-10.457, -8.749, 16.329], [-6.546, -5.072, 16.335], [-3.533, -4.106, 17.657], [-7.458, -0.369, 17.688], [-7.472, -7.751, 17.646], [-1.619, -2.209, 18.974], [-9.433, -9.597, 18.978], [-5.506, -5.925, 18.964], [-6.613, -3.123, 19.007], [-6.573, -10.482, 19.014], [-2.626, -6.795, 18.931], [-4.48, -1.306, 19.006], [-4.455, -8.731, 19.014], [-8.396, -5.048, 18.946], [-3.534, -4.099, 20.3], [-7.455, -0.383, 20.305], [-7.411, -7.789, 20.308], [-5.515, -2.27, 21.608], [-5.496, -9.65, 21.646], [-9.433, -5.981, 21.577], [-8.361, -10.522, 21.591], [-4.457, -6.833, 21.584], [-8.378, -3.172, 21.563], [-2.658, -1.364, 21.605], [-10.479, -8.781, 21.636], [-6.571, -5.107, 21.626], [-3.521, -4.095, 22.894], [-7.442, -0.386, 22.904], [-7.47, -7.82, 22.918], [-1.533, -2.258, 24.192], [-9.397, -9.66, 24.237], [-5.469, -5.981, 24.236], [-6.495, -3.175, 24.248], [-6.493, -10.529, 24.289], [-2.602, -6.893, 24.22], [-4.432, -1.343, 24.172], [-4.454, -8.791, 24.3], [-8.336, -5.049, 24.116]]}}], "notes_on_the_results": {"notes": ["at hole barriers under 0.13 eV the Fermi level is inside r²SCAN's own valence band, whose holes may hold the barrier up", "in all of its cells the two crystals have mixed, so the interface isn't abrupt: the barrier there is that of the mixed layer found, and not of the contact's own crystal and face, and the interface energy includes the heat of that reaction, as far as this thin cell and short search let it go", "the search could add or remove atoms at the chemical potentials given, as if from a reservoir, and the interface energy includes what that gained; had the two crystals been their only source, with pure elements left over, the same cells would give 0.40 J/m², or less if those elements reacted in turn"]}, "run_times": ["structure search with the learned potential PET-MAD, 4 runs (80 to 177 atoms): 550 to 1,232 s each on 16 vCPUs (AMD EPYC).", "r²SCAN relaxation in our DFT code, 4 runs (80 to 177 atoms): 107 to 542 s each on 16 vCPUs (AMD EPYC, Intel Xeon).", "r²SCAN single point in our DFT code (80 atoms): 419 s on 16 vCPUs (Intel Xeon).", "r²SCAN single point in our DFT code (166 atoms): 108 s on 60 vCPUs (AMD EPYC).", "r²SCAN single point in our DFT code, 2 runs (116 to 177 atoms): 105 to 209 s each on 16 vCPUs (AMD EPYC)."]}